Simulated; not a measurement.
{"formula": "CaPt4In6", "space_group": "P-6m2", "property": "electric field gradients and quadrupole couplings", "method": {"name": "r²SCAN", "program": "dft", "known_error": "These runs use's own PAW data, which differ from the ground state's."}, "notes": ["The gradients are for atoms at rest. Vzz is the tensor's principal value of largest size. A coupling is the size of eQVzz/h, for the isotope's tabulated quadrupole moment Q (Stone, IAEA, INDC(NDS)-0833, 2021). A site's number counts its element's sites in the structure's order.", "Spin–orbit coupling is left out, which can move the gradients at and beside Pt and In. In our tests it moved some heavy elements' by next to nothing, and Bi's in Bi₂Se₃ by over half.", "At Ca, In1 and In2, a coarser mesh of k-points may change the gradient by up to a quarter, or by 0.04 × 10²¹ V/m² where it is small."], "caution": "Some of these results are doubtful; see the notes after them.", "values": {"sites": {"Ca": {"Vzz_1e21_V_per_m2": -1.17, "asymmetry": 0.0, "isotope": "43Ca", "quadrupole_coupling_size_MHz": 1.16, "highest_NQR_line_MHz": 0.248}, "Pt1": {"Vzz_1e21_V_per_m2": -8.22, "asymmetry": 0.0, "Vzz_axis": "along c"}, "Pt2": {"Vzz_1e21_V_per_m2": 5.88, "asymmetry": 0.91, "Vzz_axis": "along c"}, "In1": {"Vzz_1e21_V_per_m2": -6.53, "asymmetry": 0.63, "isotope": "115In", "quadrupole_coupling_size_MHz": 122, "highest_NQR_line_MHz": 19.6}, "In2": {"Vzz_1e21_V_per_m2": 6.31, "asymmetry": 0.96, "isotope": "115In", "quadrupole_coupling_size_MHz": 118, "highest_NQR_line_MHz": 18.1}}}, "structure": {"cell": {"a": 7.833, "c": 4.309}, "sites": [["Ca", "1a", 0, 0, 0], ["Pt", "1c", "1/3", "2/3", 0], ["Pt", "3k", 0.7936, 0.2064, 0.5], ["In", "3j", 0.5334, 0.4666, 0], ["In", "3k", 0.1924, 0.8076, 0.5]], "relaxed_in": "r²SCAN", "starting_structure": "a guess, made by putting other elements into a known structure and scaling its cell"}, "ground_state": {"method": "r²SCAN", "program": "dft", "energy_above_hull_meV_per_atom": 41, "magnetic_order": "none"}, "notes_on_the_results": {"notes": ["At Pt1, a coarser mesh of k-points changes the gradient by 15%.", "At Pt2, a coarser mesh of k-points changes the gradient by 5%.", "By Löwdin's projections in the DFT code, Pt1's d orbitals hold 9.10 electrons, and dxy + dx²−y² − (dxz + dyz)/2 − dz² is −0.01, with z along the axis of Vzz; Pt2's d orbitals hold 9.12 electrons, and dxy + dx²−y² − (dxz + dyz)/2 − dz² is −0.03, with z along the axis of Vzz. These counts move charge from anions to cations, so they compare only between sites with like neighbours, and to about 0.03 electron. A positive imbalance makes Vzz more positive, but uneven p orbitals, which aren't counted, often outweigh it.", "The gradient at Pt1 and Pt2 is what is left of large parts that cancel.", "We haven't compared a gradient at Pt1 and Pt2 with measurement, so the known error doesn't cover it.", "Where the asymmetry is near 1, Vzz's sign and axis say little.", "The remaining notes are on the crystal's structure and ground state.", "Another structure of this formula, one from Alexandria in space group I-42m, lies 16 meV per atom below the crystal."]}, "run_times": {"this_property": ["r²SCAN single point with electric field gradients (11 atoms, 960 k-points): 88 s on 4 vCPUs (Intel Xeon).", "r²SCAN single point with electric field gradients on a coarser k-mesh as a check (11 atoms, 588 k-points): 31 s on 4 vCPUs (Intel Xeon).", "r²SCAN single point (11 atoms, 588 k-points): 67 s on 4 vCPUs (Intel Xeon).", "Together these used 12 vCPU-minutes."]}}